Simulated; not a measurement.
{"formula": "RbNa6SbO6", "space_group": "R-3m", "property": "refractive index and optical absorption", "method": {"name": "r²SCAN by independent particles, moved to HSE06's gap, without excitons, local fields, phonons or spin–orbit coupling", "program": "dft", "known_error": "In our tests on 54 crystals with direct gaps over 1.2 eV, it missed the refractive index measured below the gap by 3% on average, while Abbe numbers were about a quarter too high, and absorption near the edge was often only half the measured."}, "notes": ["If p, d or f levels of Sb form a band edge, spin–orbit coupling mixes them, which can brighten a weak or forbidden transition, though not one that parity forbids.", "The onsets share the error of HSE06's gap. In our tests on 31 oxides and halides of Zn, Cd, Ga, In, Ge, Sn or Sb, HSE06's gap was nearly always narrower than the measured one, by 0.55 eV on average.", "The remaining notes are on the crystal's structure and ground state.", "The gap in r²SCAN is typically 20 to 30% too narrow, by our tests."], "values": {"refractive_index_at_long_wavelengths": 1.69, "electronic_permittivity": 2.87, "refractive_index_at_589_nm": 1.73, "birefringence_at_long_wavelengths": 0.001, "birefringence_at_589_nm": 0.002, "abbe_number": 27, "onset_of_direct_absorption_at_1_per_μm_eV": 4.05, "onset_above_band_gap_eV": 0.56, "onset_of_direct_absorption_at_10_per_μm_eV": 4.63, "direct_absorption_at_589_nm_per_μm": 0, "efficiency_of_an_ideal_solar_cell_0.5_μm_thick_by_direct_absorption_percent": 0.0}, "structure": {"cell": {"a": 9.32, "c": 7.764}, "sites": [["Rb", "3a", 0, 0, 0], ["Na", "18g", 0.3389, 0, 0.5], ["Sb", "3b", 0, 0, 0.5], ["O", "18h", 0.1033, 0.8967, 0.654]], "relaxed_in": "r²SCAN", "starting_structure": "a calculated one, made by putting other elements into a structure from the Materials Project or the Crystallography Open Database and relaxing it with the learned potential PET-OMat"}, "ground_state": {"method": "r²SCAN", "program": "dft", "energy_above_hull_meV_per_atom": 49, "magnetic_order": "none"}, "notes_on_the_results": {"notes": ["Every transition is moved up by 0.98 eV, which makes the least direct gap 3.49 eV, as in HSE06. That is also its band gap.", "The transition across r²SCAN's least direct gap, at Γ, is forbidden or nearly so: its Kane energy 2|p|²/m is under 0.01 eV. The first transition at that point whose mean Kane energy is 1 eV or more lies 0.56 eV higher.", "Direct absorption that is under 1 per μm, but can still matter in a thick piece, begins at the least direct gap of 3.49 eV.", "The polarisations' onsets lie close together: their spread, from where one reaches 1 per μm to where all do, is 0.02 eV.", "Up to 10 eV, the mean ε₂, smoothed by 0.1 eV, has 5 peaks, of which the lowest in energy and the most prominent are 2.1 at 6.3 eV, 2.3 at 7.4 eV, 3.1 at 8.3 eV and 3.0 at 8.9 eV."]}, "run_times": {"this_property": ["HSE06 single point with band energies (14 atoms, 54 k-points, bands at 3 k-points): 21 s on 16 vCPUs (Intel Xeon).", "r²SCAN single point with independent-particle optics (14 atoms, 100 k-points, 100 bands, k·p interpolation between the k-points): 37 s on 4 vCPUs (Intel Xeon).", "r²SCAN single point with independent-particle optics (14 atoms, 100 k-points, 1 k-point for the optics, 23 empty bands): 12 s on 4 vCPUs (Intel Xeon).", "Together these used 8.9 vCPU-minutes."]}}